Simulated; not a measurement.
{"formula": "C19H16BrNO", "space_group": "P2_1", "property": "effective masses", "method": {"name": "r²SCAN+rVV10 without spin–orbit coupling or phonons, as the bare bands' conductivity masses, averaged over each edge's carriers at 300 K", "program": "The DFT code and BoltzTraP2 26.3.1"}, "notes": ["A carrier's mass is the harmonic mean over directions.", "The distance to the next band is the least at one k-point, among the states within 0.1 eV of the edge.", "A density-of-states mass gives the effective density of states at 300 K, and can lie under the conductivity mass where a band isn't parabolic.", "Values are capped at 50 mₑ. A heavier mass is only rough, and the interpolation's noise can make it far too light.", "Coordinates of k are in the reciprocal axes of the conventional cell.", "The remaining notes are on the crystal's structure and ground state.", "In a crystal of molecules, the gap in r²SCAN+rVV10 was typically 35 to 45% narrower than by G₀W₀ in our tests."], "values": {"electron_mass_mₑ": 4.8, "electron_masses_by_direction_mₑ": {"at 2° from a": 1.8, "at 2° from the normal to the ab plane": 20, "along b": "over 50"}, "electron_density_of_states_mass_mₑ": 6.9, "effective_density_of_conduction_states_at_300_K_per_cm3": 4.5e+20, "conduction_bottom_at": "zone-boundary point k = (0.5, 0, 0)", "distance_to_the_next_conduction_band_eV": 0.0, "hole_mass_mₑ": 11, "hole_masses_by_direction_mₑ": {"at 14° from c": 6.4, "at 14° from the normal to the bc plane": 12, "along b": 40}, "hole_density_of_states_mass_mₑ": 8.3, "effective_density_of_valence_states_at_300_K_per_cm3": 6e+20, "valence_top_at": "zone-boundary point k = (0.5, 0, −0.5)", "distance_to_the_next_valence_band_eV": 0.0}, "structure": {"cell": {"a": 5.467, "b": 16.219, "c": 8.433, "beta": 101.08}, "sites": [["C", "2a", 0.0164, 0.0022, 0.3245], ["C", "2a", 0.0235, 0.2976, 0.0953], ["C", "2a", 0.0224, 0.9536, 0.5956], ["C", "2a", 0.0874, 0.5, 0.5374], ["C", "2a", 0.0573, 0.2193, 0.7048], ["C", "2a", 0.1361, 0.1586, 0.8192], ["C", "2a", 0.2016, 0.7568, 0.9345], ["C", "2a", 0.1793, 0.2301, 0.5762], ["C", "2a", 0.2302, 0.9568, 0.316], ["C", "2a", 0.2507, 0.8791, 0.0646], ["C", "2a", 0.2381, 0.909, 0.5898], ["C", "2a", 0.282, 0.0324, 0.0625], ["C", "2a", 0.3403, 0.9539, 0.1632], ["C", "2a", 0.3435, 0.1098, 0.81], ["C", "2a", 0.3391, 0.9102, 0.4505], ["C", "2a", 0.3752, 0.8083, 0.0359], ["C", "2a", 0.3826, 0.1801, 0.5669], ["C", "2a", 0.4346, 0.0458, 0.9336], ["C", "2a", 0.4697, 0.1212, 0.6823], ["H", "2a", 0.0594, 0.4522, 0.297], ["H", "2a", 0.1007, 0.7579, 0.2847], ["H", "2a", 0.0737, 0.5392, 0.7773], ["H", "2a", 0.0352, 0.1512, 0.9164], ["H", "2a", 0.0848, 0.0344, 0.0061], ["H", "2a", 0.1296, 0.4133, 0.0155], ["H", "2a", 0.1152, 0.2761, 0.4843], ["H", "2a", 0.2353, 0.696, 0.8909], ["H", "2a", 0.2026, 0.2803, 0.1648], ["H", "2a", 0.2561, 0.5346, 0.5354], ["H", "2a", 0.3128, 0.0868, 0.1415], ["H", "2a", 0.3257, 0.873, 0.6936], ["H", "2a", 0.3696, 0.5833, 0.324], ["H", "2a", 0.5055, 0.8745, 0.4453], ["H", "2a", 0.4309, 0.2956, 0.9164], ["H", "2a", 0.5424, 0.9475, 0.1995], ["O", "2a", 0.3712, 0.5082, 0.0677], ["N", "2a", -0.0081, 0.3713, 0.0152], ["Br", "2a", 0.4559, 0.695, 0.6119]], "relaxed_in": "r²SCAN+rVV10", "starting_structure": "a measured one from the Crystallography Open Database"}, "ground_state": {"method": "r²SCAN+rVV10", "program": "dft", "energy_above_hull_meV_per_atom": 218, "magnetic_order": "none"}, "notes_on_the_results": {"notes": ["Electrons, whose edge lies at the zone-boundary point k = (0.5, 0, 0): 1.75 mₑ at 2° from a, 20.0 at 2° from the normal to the ab plane and 580 along b, with a harmonic mean of 4.81. Their density-of-states mass, with all bands and valleys, is 6.89 mₑ. At the edge's own wavevector, the next band lies 0.01 eV higher. Among the states within 0.1 eV of the edge, that vertical distance falls to zero.", "The remaining notes are on the crystal's structure and ground state.", "Its volume ends 7% smaller than in the measured structure from which it began. The calculation leaves out thermal and zero-point expansion."], "on_the_method": {"known_error": "We have no test on crystals of molecules or on bands as narrow as its electrons' and holes', whose masses depend strongly on the functional, and whose real carriers often hop as small polarons."}}, "run_times": {"this_property": ["r²SCAN+rVV10 single point with band energies, 4 runs (76 atoms, 18 k-points): from 22 s (bands at 32 k-points) to 8.2 min (bands at 320 k-points) on 16 vCPUs, summing to 15 min.", "BoltzTraP2, band interpolation and Boltzmann transport (76 atoms, 4 bands, 158 irreducible k-points): 3 s on 4 vCPUs (AMD EPYC).", "Together these used 4.0 vCPU-hours."]}}